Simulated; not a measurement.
{"formula": "SrCaSn6", "space_group": "P-6m2", "property": "optical response and colour of a metal", "method": {"name": "r²SCAN", "program": "dft", "known_error": "In our tests on 21 metals, its reflectance near 633 nm missed the measured one by 4 percentage points in the median, but by 19 to 28 in copper, TiN and AuAl₂, and in an earlier test by 38 in VN."}, "notes": ["The spectrum is that of independent particles, without local fields or spin–orbit coupling. The free electrons' damping isn't calculated, but taken as 0.1 eV. The transitions between bands are smeared by 0.1 eV, and their lifetimes, which would smooth peaks and dips, are left out.", "A reflectance is a flat surface's at normal incidence, and the colour is that of its mirror reflection in daylight. They and ε are means over polarisations. The film is free-standing and has that mean ε, and the sunlight is AM1.5G. The sphere is far smaller than the wavelength, and a value for a range is a mean over photon energy.", "The lowest plasmon is taken as the first energy at which ε₁ rises through zero with an ε₂ under 2, or under 5 if that zero is sharp. The strongest peak of energy loss can lie far higher. Over 8 eV ε₁ often grazes zero, so the plasmon can be many eV wide, and another zero could have counted. Its energy hasn't been tested against measurement.", "The remaining notes are on the crystal's structure and ground state.", "r²SCAN puts grey tin, the reference for Sn, about 0.1 eV per atom too far below white tin, the metal (against the real difference in Mehl et al., arXiv:2010.07168). So a metal's formation energy can be about 0.1 eV too high for each Sn atom, as our fit to measured intermetallics also finds, with a wide scatter. That changes its energy above the hull only where elemental Sn is a competing phase."], "structure": {"cell": {"a": 6.892, "c": 5.549}, "sites": [["Sr", "1a", 0, 0, 0], ["Ca", "1d", "1/3", "2/3", 0.5], ["Sn", "3j", 0.5143, 0.4857, 0], ["Sn", "3k", 0.8159, 0.1841, 0.5]], "relaxed_in": "r²SCAN", "starting_structure": "a calculated one from the Alexandria database"}, "values": {"unscreened_plasma_energy_of_free_electrons_eV": 5.57, "least_unscreened_plasma_energy_over_polarisations_eV": 3.91, "polarisation_of_plasmon_and_onset": "along c", "lowest_plasmon_eV": 12.58, "interband_onset_eV": null, "reflectance_percent": {"450 nm": 66, "550 nm": 71, "633 nm": 73, "650 nm": 73}, "permittivity_at_633_nm": {"ε1": -16, "ε2": 26}, "interband_ε2": {"0.5 eV": 69, "0.75 eV": 56, "1 eV": 35, "1.25 eV": 31, "1.5 eV": 42, "2 eV": 25, "3 eV": 14, "5 eV": 5.2}, "plasmonic_quality_−ε1/ε2_at_633_nm": 0.62, "colour_CIELAB": {"L*": 88, "a*": 1, "b*": 4, "C*": 4}, "sunlight_absorbed_by_an_opaque_piece_percent": 28, "daylight_through_a_10_nm_film_percent": 19, "width_of_hyperbolic_range_eV": 0.0, "absorption_of_a_small_sphere_in_water_um2_per_um3": {"400 to 700 nm": 12, "700 to 1350 nm": 2.7}, "mean_interband_ε2_from_800_to_2500_nm": 44}, "ground_state": {"method": "r²SCAN", "program": "dft", "energy_above_hull_meV_per_atom": 91, "magnetic_order": "none"}, "notes_on_the_results": {"notes": ["The free electrons' plasma energy is 5.57 eV (3.9 across c and 7.9 along c). The plasmon is given for light polarised along c, where the crystal conducts best. With the transitions between bands, the lowest plasmon lies at 12.58 eV, where that polarisation's ε₁ rises through zero and ε₂, with the free electrons' part, is 0.18.", "Up to 8 eV, the mean ε₂ of the transitions between bands has a local peak of 42 at 1.5 eV. For light polarised along c, the ε₂ of the transitions between bands is already over 1 at 0.3 eV, the lowest energy that is looked at, so no onset is given. A clear window, in which it stays under 1 just above the plasmon, is looked for only where the plasmon lies under 5 eV.", "At 633 nm, by axis, ε is −12 + 32i across c and −25 + 14i along c. Depending on the polarisation, it reflects 68% across c and 83% along c, a contrast of 15 points.", "The absorption of a small sphere of it in water has no strong, clear peak between 0.5 and 5 eV, but rises to 96 μm² per μm³ by 5 eV. The sphere's plasmon needs ε₁ near −3.5 and a small ε₂.", "From 0.98 eV to 1.55 eV, ε₁ is negative for one polarisation and positive for another. But to count as hyperbolic it has to be larger in size than ε₂ in both, and no such range is 0.05 eV wide. Within that stretch it comes nearest at 1.32 eV, where ε is 16 + 39i across c and −45 + 28i along c.", "The remaining notes are on the crystal's structure and ground state.", "Another structure of this formula, one built by analogy with a form of SrCaPb₆, in space group P4/mmm, lies 21 meV per atom below the crystal."]}, "run_times": {"this_property": ["r²SCAN single point with independent-particle optics (8 atoms, 392 k-points, 126 bands, k·p interpolation between the k-points): 2.1 min on 4 vCPUs (Intel Xeon)."]}}